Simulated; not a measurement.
{"formula": "LaPaPt2Ge2", "space_group": "P-3m1", "property": "plasma frequency and Fermi velocity", "method": {"name": "r²SCAN", "program": "The DFT code and BoltzTraP2 26.3.1", "known_error": "In our tests on 28 metals, its plasma frequencies missed the measured ones by 13% in the median and were mostly too high, most of all in the magnets Fe and FeSn, at 1.7 and 2.6 times the measured."}, "notes": ["BoltzTraP2 interpolated the bands from 521 irreducible k-points. The sums over the Fermi surface are at 300 K, without spin–orbit coupling. The plasma frequency is Drude's, unscreened. All electrons are taken to have one mean free path λ, which isn't calculated. Correlations that make electrons heavier are left out.", "In reality an actinide's 5f bands are much changed by spin–orbit coupling and by correlation, which are left out, so these figures are only a rough guide wherever those bands reach the Fermi level.", "The remaining notes are on the crystal's structure and ground state.", "Few compounds of Pa have been made, so a missing competing phase is likelier than usual.", "DFT can miss strong correlation in the 5f bands of protactinium, so the real states at the Fermi level may be quite different."], "values": {"plasma_frequency_eV": 1.5, "rms_fermi_velocity_1e5_m_per_s": 2.48, "resistivity_times_mean_free_path_1e-16_ohm_m2": 55.8, "lowest_plasma_frequency_eV": 0.93, "highest_plasma_frequency_eV": 1.71, "resistivity_times_mean_free_path_along_best_axis_1e-16_ohm_m2": 44.1, "resistivity_times_mean_free_path_along_worst_axis_1e-16_ohm_m2": 120}, "structure": {"cell": {"a": 4.325, "c": 8.012}, "sites": [["La", "1a", 0, 0, 0], ["Pa", "1b", 0, 0, 0.5], ["Pt", "2d", "1/3", "2/3", 0.2906], ["Ge", "2d", "1/3", "2/3", 0.7514]], "relaxed_in": "r²SCAN", "starting_structure": "a calculated one from the Alexandria database"}, "ground_state": {"method": "r²SCAN", "program": "dft", "energy_above_hull_meV_per_atom": 0, "magnetic_order": "none"}, "notes_on_the_results": {"notes": ["The plasma frequency is 1.71 eV in the ab plane and 0.93 along c, with a root mean square of 1.50. On their own k-mesh, these sums have 0.30 states per eV and atom at the Fermi level.", "The resistivity times λ is 44.1 × 10⁻¹⁶ Ω m² in the ab plane and 120 along c, with a harmonic mean of 55.8."]}, "run_times": {"this_property": ["r²SCAN single point with band energies, 2 runs (6 atoms, 405 k-points): 13 s (bands at 84 k-points) and 14 s (bands at 192 k-points) on 4 vCPUs (Intel Xeon).", "r²SCAN single point with band energies, 3 runs (6 atoms, 405 k-points): from 6 s to 27 s (both of those: bands at 320 k-points) on 16 vCPUs, summing to 43 s.", "BoltzTraP2, band interpolation and Boltzmann transport, 3 runs (6 atoms, 7 bands): from 3 s (192 irreducible k-points) to 4 s (521 irreducible k-points) on 4 vCPUs (AMD EPYC), summing to 11 s.", "Together these used 14 vCPU-minutes."]}}